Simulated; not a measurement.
{"material": "amorphous SiO₂/largely crystalline HfO₂ with an oxide layer of 75% Sr and 25% Ca", "family": "dipole layers between amorphous silica and largely crystalline hafnia", "design": {"dopant": "Sr", "codopant": "Ca", "share": 25}, "added_cations_1e14_per_cm2": {"Ca": 1.81, "Sr": 5.44}, "method": "Learned potentials made this structure. NEP89 quenched the two films, and PET-MAD relaxed them, and then, with every mass set to 25 u, melted the middle of the stack at 5000 K, held it at 3200 K for 4.5 ps, cooled it to 1400 K in 9 ps and then to 100 K, and relaxed it. r²SCAN at 500 eV (PAW, Γ point, dipole correction) then relaxed it for up to 12 steps, towards 0.12 eV/Å. Atoms tagged 0 stayed where the potentials put them, and those tagged 2 moved as one body. The undoped stacks' and crystalline oxides' values were calculated beforehand in the DFT code, with the same PAW files. A threshold shift is the vacuum step of a blank, which is the same stack with a layer of HfO₂, less this stack's.", "check_against_measurements": "This method missed its check: for six elements, differences between mean shifts were 0.32 V off, where 0.25 was allowed and predicting no change gives 0.44. That supports a large change's direction, and not its size. The other quantities are unchecked. No measured shift was compared for Ca. Measured with Sr alone, in other stacks: the most negative of five caps of unknown dose (Kirsch et al., Applied Physics Letters, 2008), whose shifts were 0.25 to 0.6 V in size (Sivasubramani et al., VLSI Symposium 2007).", "limits": "There is no silicon channel, gate metal or fixed charge, and the layer was put at the interface by hand. The potentials have no explicit long-range electrostatics. PET-MAD's energies favour large dipoles more than r²SCAN's do, so it probably exaggerates differences between layers. The slab's free faces can set its gap. The melt's height is fixed by an assumed volume for each oxide, which the added thickness mostly repeats.", "note": "This is one small glass. Its step scatters from glass to glass by 0.6 to 1.2 V, depending on the layer, so only the mean of many is a prediction. A state's shares are as the DFT code divides it among the atoms, and another division would give other shares.", "zero_of_the_shifts": "The blank only adds HfO₂ to HfO₂, which should shift nothing, yet its vacuum step lies 0.26 ± 0.05 V from that of the stack with no layer, for an unknown cause. So the zero of these shifts is unsure by about that much, and those from the blank were mostly more negative than the measured ones.", "threshold_shift_of_all_cells_V": {"mean": -1.085, "standard_error": 0.088, "cells": 127, "mean_from_the_stack_with_no_layer": -0.816}, "r2SCAN": {"vacuum_step_hafnia_less_silica_eV": 2.21, "slab_gap_eV": 1.952, "highest_filled_state_shares": {"O": 0.95, "Si": 0.0, "Hf": 0.05, "Ca": 0.0, "Sr": 0.0}, "lowest_empty_state_shares": {"O": 0.68, "Si": 0.3, "Hf": 0.0, "Ca": 0.01, "Sr": 0.0}, "threshold_shift_V": -3.006, "largest_force_left_eV_per_angstrom": 0.114, "dopants": {"Ca": {"effective_coordination_number": 3.63, "oxygen_bond_angstrom": 2.259, "share_of_its_oxygens_on_Si": 0.29, "share_of_its_oxygens_on_Hf": 0.86}, "Sr": {"effective_coordination_number": 5.39, "oxygen_bond_angstrom": 2.54, "share_of_its_oxygens_on_Si": 0.3, "share_of_its_oxygens_on_Hf": 0.74}}, "Si_O_Si_bridges": 44, "oxygens_on_one_Si": 8, "O_O_bonds": 0}, "structure_from_the_learned_potentials": {"cell_angstrom": [10.5, 10.5, 29.0], "elements": "O Si O O Si O O O Si O O O Si Si O O Si O O Si Si Si O O O O O O O Si Si O O Si O Si Si O Si O O O O O O O Si O O Si O Si O Si O Si O O O Si O O O Si O O Si Si O O O O O O Hf O O Hf O Hf O Hf O O Hf O O O O O O Hf O O Hf Hf O O Hf O Hf O O O O O O Hf Hf Hf O Hf O Hf Hf O Hf O O O O Hf O O O Hf Hf O O Hf O O O Hf O O Hf O O O Hf O O O Ca O O Sr O Ca Sr O O O Sr Sr Sr O Sr O", "tags": "1110100111100111100000000110110111001101000010001111101001101001000010112221222212112121221121211111221121111122211211221122122112221211122212211111111111111111", "positions_angstrom": [[9.662, 7.574, 12.346], [9.248, 9.23, 12.224], [5.811, 5.939, 9.309], [5.727, 4.44, 7.37], [1.578, 9.606, 13.073], [9.86, 3.636, 5.97], [4.069, 10.345, 7.708], [7.24, 7.895, 10.372], [8.705, 1.651, 17.355], [7.047, 3.939, 9.862], [2.057, 9.502, 14.56], [3.89, 1.062, 5.366], [5.192, 7.603, 6.154], [5.909, 1.148, 11.097], [0.978, 4.536, 9.825], [3.18, 5.818, 9.316], [1.529, 5.964, 9.295], [2.062, 2.992, 5.719], [9.553, 6.292, 6.128], [6.739, 4.906, 8.527], [4.602, 10.347, 6.163], [10.162, 10.208, 6.596], [0.714, 2.523, 7.906], [4.682, 3.587, 5.282], [3.867, 2.398, 7.625], [5.686, 7.711, 12.584], [9.094, 0.084, 17.628], [0.279, 1.008, 5.798], [8.914, 2.291, 9.145], [8.392, 8.605, 9.46], [3.622, 2.554, 6.005], [0.959, 7.063, 10.326], [4.938, 2.051, 12.018], [5.849, 8.388, 11.16], [6.201, 0.14, 6.331], [4.479, 6.776, 8.998], [0.617, 6.989, 11.915], [1.702, 2.901, 11.673], [4.22, 1.172, 8.65], [3.083, 1.396, 9.842], [7.399, 4.626, 5.394], [4.439, 8.884, 5.456], [8.222, 4.952, 7.841], [5.248, 6.187, 5.359], [5.577, 1.443, 9.477], [1.017, 6.368, 7.835], [5.783, 4.693, 5.777], [9.318, 7.638, 8.464], [0.683, 5.376, 12.31], [0.554, 4.045, 11.328], [2.337, 0.211, 12.088], [1.959, 1.374, 11.034], [0.528, 1.197, 10.306], [8.778, 4.847, 6.294], [5.838, 10.045, 11.248], [7.301, 9.563, 6.834], [8.658, 9.953, 6.055], [4.211, 7.794, 16.485], [1.748, 7.993, 12.529], [10.303, 7.266, 7.219], [7.441, 1.777, 11.305], [10.142, 0.188, 8.15], [4.367, 7.405, 7.524], [8.22, 2.926, 10.451], [7.586, 9.566, 8.436], [0.325, 8.695, 6.566], [10.347, 1.604, 8.917], [0.586, 2.57, 6.291], [9.473, 3.581, 11.325], [6.732, 8.081, 6.431], [9.22, 9.436, 10.589], [4.607, 7.957, 10.112], [8.843, 9.428, 21.704], [5.344, 6.705, 21.903], [1.844, 8.179, 23.289], [7.454, 8.2, 18.937], [3.586, 1.783, 23.712], [0.09, 0.343, 22.182], [5.337, 4.176, 21.706], [0.09, 5.592, 22.19], [0.155, 0.093, 20.075], [5.346, 8.178, 23.293], [3.525, 5.173, 20.139], [9.294, 2.505, 18.597], [7.092, 0.341, 22.19], [1.992, 6.425, 15.536], [7.09, 1.781, 23.718], [4.664, 2.978, 18.237], [0.094, 9.474, 23.656], [1.842, 6.704, 21.901], [5.201, 5.805, 18.078], [8.609, 4.053, 19.611], [1.84, 1.455, 21.897], [7.213, 0.284, 20.016], [8.838, 2.928, 23.294], [2.288, 8.139, 19.674], [3.71, 0.679, 19.974], [8.561, 5.021, 17.819], [5.605, 8.021, 18.089], [2.263, 1.297, 17.259], [1.838, 2.927, 23.29], [7.097, 9.474, 23.666], [2.454, 3.175, 14.793], [4.356, 4.721, 15.63], [3.593, 7.035, 23.712], [7.04, 1.673, 17.297], [10.005, 8.112, 18.569], [5.371, 4.472, 19.588], [8.91, 9.639, 19.409], [3.343, 6.028, 16.925], [0.09, 1.78, 23.714], [3.592, 5.592, 22.188], [8.843, 6.705, 21.902], [3.276, 2.808, 16.576], [1.706, 4.591, 19.477], [8.84, 1.458, 21.9], [1.881, 0.871, 19.193], [1.949, 6.617, 18.452], [3.596, 9.477, 23.664], [0.095, 7.032, 23.717], [1.409, 2.72, 19.474], [8.593, 6.982, 17.611], [5.349, 9.426, 21.708], [5.342, 1.454, 21.904], [7.098, 5.454, 20.104], [8.845, 8.178, 23.29], [7.091, 5.59, 22.191], [10.418, 5.236, 20.057], [8.024, 9.541, 13.169], [3.591, 0.341, 22.187], [7.081, 4.223, 23.667], [1.848, 9.426, 21.703], [2.144, 4.31, 17.44], [5.338, 2.929, 23.292], [2.037, 9.422, 18.269], [9.57, 6.996, 15.871], [5.777, 1.183, 18.944], [8.832, 4.178, 21.709], [7.095, 7.031, 23.718], [1.838, 4.176, 21.707], [4.486, 3.375, 13.941], [0.083, 4.223, 23.663], [3.587, 4.226, 23.664], [6.804, 2.986, 19.614], [4.342, 3.889, 10.715], [5.411, 10.019, 17.863], [4.033, 4.766, 12.571], [3.667, 10.124, 16.198], [0.035, 10.012, 12.809], [0.859, 8.197, 16.549], [0.422, 4.447, 15.63], [4.673, 1.807, 15.414], [6.919, 7.325, 16.536], [9.105, 2.311, 15.919], [6.582, 4.102, 16.537], [7.299, 1.342, 14.579], [7.642, 7.385, 14.27], [4.148, 7.981, 19.535], [3.681, 6.82, 13.781], [6.433, 3.546, 14.186]]}, "structure_after_r2SCAN": {"cell_angstrom": [10.5, 10.5, 29.0], "elements": "O Si O O Si O O O Si O O O Si Si O O Si O O Si Si Si O O O O O O O Si Si O O Si O Si Si O Si O O O O O O O Si O O Si O Si O Si O Si O O O Si O O O Si O O Si Si O O O O O O Hf O O Hf O Hf O Hf O O Hf O O O O O O Hf O O Hf Hf O O Hf O Hf O O O O O O Hf Hf Hf O Hf O Hf Hf O Hf O O O O Hf O O O Hf Hf O O Hf O O O Hf O O Hf O O O Hf O O O Ca O O Sr O Ca Sr O O O Sr Sr Sr O Sr O", "tags": "1110100111100111100000000110110111001101000010001111101001101001000010112221222212112121221121211111221121111122211211221122122112221211122212211111111111111111", "positions_angstrom": [[9.75, 7.559, 12.234], [9.356, 9.21, 12.167], [5.822, 5.95, 9.275], [5.727, 4.44, 7.37], [1.701, 9.581, 13.021], [9.86, 3.636, 5.97], [4.069, 10.345, 7.708], [7.274, 7.858, 10.313], [9.314, 1.423, 16.907], [7.05, 3.924, 9.835], [2.288, 9.523, 14.46], [3.89, 1.062, 5.366], [5.192, 7.603, 6.154], [6.002, 1.113, 10.971], [1.011, 4.513, 9.799], [3.199, 5.787, 9.235], [1.556, 5.94, 9.278], [2.062, 2.992, 5.719], [9.553, 6.292, 6.128], [6.739, 4.906, 8.527], [4.602, 10.347, 6.163], [10.162, 10.208, 6.596], [0.714, 2.523, 7.906], [4.682, 3.587, 5.282], [3.867, 2.398, 7.625], [5.808, 7.747, 12.545], [9.714, -0.146, 17.186], [0.279, 1.008, 5.798], [8.934, 2.329, 9.101], [8.415, 8.611, 9.452], [3.622, 2.554, 6.005], [1.055, 7.055, 10.305], [5.022, 2.028, 11.829], [5.908, 8.378, 11.114], [6.201, 0.14, 6.331], [4.479, 6.776, 8.998], [0.718, 6.976, 11.896], [1.711, 2.886, 11.664], [4.22, 1.172, 8.65], [3.107, 1.442, 9.823], [7.399, 4.626, 5.394], [4.439, 8.884, 5.456], [8.222, 4.952, 7.841], [5.248, 6.187, 5.359], [5.64, 1.413, 9.354], [1.017, 6.368, 7.835], [5.783, 4.693, 5.777], [9.318, 7.638, 8.464], [0.763, 5.364, 12.274], [0.591, 4.039, 11.313], [2.416, 0.166, 11.982], [1.984, 1.376, 11.027], [0.559, 1.195, 10.281], [8.778, 4.847, 6.294], [5.903, 10.023, 11.116], [7.301, 9.563, 6.834], [8.658, 9.953, 6.055], [4.773, 7.639, 16.101], [1.847, 7.966, 12.496], [10.303, 7.266, 7.219], [7.531, 1.703, 11.198], [10.142, 0.188, 8.15], [4.367, 7.405, 7.524], [8.247, 2.94, 10.432], [7.586, 9.566, 8.436], [0.325, 8.695, 6.566], [10.347, 1.604, 8.917], [0.586, 2.57, 6.291], [9.504, 3.598, 11.279], [6.732, 8.081, 6.431], [9.278, 9.446, 10.533], [4.619, 7.945, 10.109], [9.514, 9.2, 21.295], [6.014, 6.477, 21.494], [2.515, 7.951, 22.88], [8.026, 8.048, 18.561], [4.256, 1.555, 23.304], [0.761, 0.114, 21.774], [6.008, 3.947, 21.297], [0.761, 5.363, 21.781], [0.799, -0.122, 19.67], [6.017, 7.95, 22.884], [4.192, 4.926, 19.758], [9.927, 2.262, 18.144], [7.762, 0.113, 21.781], [2.398, 6.33, 15.372], [7.76, 1.552, 23.309], [5.311, 2.811, 17.822], [0.764, 9.246, 23.247], [2.512, 6.476, 21.492], [5.718, 5.641, 17.75], [9.281, 3.798, 19.202], [2.511, 1.227, 21.488], [7.852, 0.1, 19.594], [9.508, 2.699, 22.885], [2.852, 7.977, 19.363], [4.389, 0.524, 19.548], [9.292, 4.76, 17.369], [6.174, 7.848, 17.76], [2.917, 1.106, 16.895], [2.509, 2.698, 22.881], [7.768, 9.246, 23.257], [2.987, 3.06, 14.492], [4.861, 4.684, 15.288], [4.264, 6.807, 23.304], [7.65, 1.481, 16.858], [10.581, 7.899, 18.245], [6.027, 4.276, 19.204], [9.529, 9.461, 19.028], [3.853, 5.931, 16.677], [0.761, 1.552, 23.305], [4.262, 5.363, 21.779], [9.513, 6.477, 21.493], [3.851, 2.664, 16.263], [2.352, 4.368, 19.162], [9.511, 1.23, 21.492], [2.524, 0.675, 18.825], [2.531, 6.397, 18.233], [4.266, 9.249, 23.255], [0.766, 6.804, 23.308], [1.973, 2.506, 19.032], [9.154, 6.745, 17.333], [6.02, 9.197, 21.299], [6.012, 1.226, 21.495], [7.794, 5.245, 19.635], [9.515, 7.95, 22.882], [7.762, 5.362, 21.782], [11.046, 5.003, 19.655], [8.105, 9.499, 13.062], [4.262, 0.113, 21.778], [7.752, 3.995, 23.258], [2.518, 9.198, 21.294], [2.749, 4.145, 17.117], [6.008, 2.701, 22.883], [2.63, 9.23, 17.904], [9.994, 6.92, 15.546], [6.396, 0.987, 18.552], [9.503, 3.949, 21.3], [7.766, 6.803, 23.309], [2.509, 3.948, 21.298], [4.929, 3.381, 13.658], [0.754, 3.995, 23.254], [4.257, 3.998, 23.255], [7.457, 2.777, 19.179], [4.344, 3.792, 10.491], [6.022, 9.842, 17.43], [4.314, 4.748, 12.265], [4.265, 9.962, 15.791], [0.149, 9.97, 12.76], [1.278, 8.185, 16.269], [0.818, 4.276, 15.558], [5.253, 1.736, 15.006], [7.42, 6.929, 16.307], [9.704, 2.096, 15.472], [7.126, 4.043, 16.18], [7.678, 1.278, 14.324], [7.868, 7.208, 14.103], [4.711, 7.815, 19.186], [3.902, 6.698, 13.598], [6.916, 3.563, 13.758]]}, "run_times": ["melt and quench of 2 cells with the learned potential PET-MAD, 64 runs (160 atoms): 2,532 to 5,174 s each on 4 vCPUs (AMD EPYC, Intel Xeon).", "r²SCAN relaxation, 127 runs (160 atoms): 103 to 1,049 s each on 16 vCPUs (AMD EPYC, Intel Xeon).", "HSE06 single point, 4 runs (160 atoms): 415 to 643 s each on 16 vCPUs (AMD EPYC)."]}